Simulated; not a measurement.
{"material": "amorphous SiO₂/largely crystalline HfO₂ with an oxide layer of 50% Ce and 50% Li", "family": "dipole layers between amorphous silica and largely crystalline hafnia", "design": {"dopant": "Li", "codopant": "Ce", "share": 50}, "added_cations_1e14_per_cm2": {"Ce": 3.63, "Li": 3.63}, "method": "Learned potentials made this structure. NEP89 quenched the two films, and PET-MAD relaxed them, and then, with every mass set to 25 u, melted the middle of the stack at 5000 K, held it at 3200 K for 4.5 ps, cooled it to 1400 K in 9 ps and then to 100 K, and relaxed it. r²SCAN at 500 eV (PAW, Γ point, dipole correction) then relaxed it for up to 12 steps, towards 0.12 eV/Å. Atoms tagged 0 stayed where the potentials put them, and those tagged 2 moved as one body. The undoped stacks' and crystalline oxides' values were calculated beforehand in the DFT code, with the same PAW files. A threshold shift is the vacuum step of a blank, which is the same stack with a layer of HfO₂, less this stack's.", "check_against_measurements": "This method missed its check: for six elements, differences between mean shifts were 0.32 V off, where 0.25 was allowed and predicting no change gives 0.44. That supports a large change's direction, and not its size. The other quantities are unchecked. No measured shift was compared for Ce. No measured shift was compared for Li.", "limits": "There is no silicon channel, gate metal or fixed charge, and the layer was put at the interface by hand. The potentials have no explicit long-range electrostatics. PET-MAD's energies favour large dipoles more than r²SCAN's do, so it probably exaggerates differences between layers. The slab's free faces can set its gap. The melt's height is fixed by an assumed volume for each oxide, which the added thickness mostly repeats.", "note": "This is one small glass. Its step scatters from glass to glass by 0.6 to 1.2 V, depending on the layer, so only the mean of many is a prediction. A state's shares are as the DFT code divides it among the atoms, and another division would give other shares.", "zero_of_the_shifts": "The blank only adds HfO₂ to HfO₂, which should shift nothing, yet its vacuum step lies 0.26 ± 0.05 V from that of the stack with no layer, for an unknown cause. So the zero of these shifts is unsure by about that much, and those from the blank were mostly more negative than the measured ones.", "threshold_shift_of_all_cells_V": {"mean": -0.729, "standard_error": 0.064, "cells": 121, "mean_from_the_stack_with_no_layer": -0.467}, "r2SCAN": {"vacuum_step_hafnia_less_silica_eV": -1.208, "slab_gap_eV": 1.297, "highest_filled_state_shares": {"Si": 0.0, "O": 0.95, "Hf": 0.05, "Ce": 0.0, "Li": 0.0}, "lowest_empty_state_shares": {"Si": 0.0, "O": 0.05, "Hf": 0.0, "Ce": 0.95, "Li": 0.0}, "threshold_shift_V": 0.048, "largest_force_left_eV_per_angstrom": 0.07, "dopants": {"Ce": {"effective_coordination_number": 5.64, "oxygen_bond_angstrom": 2.282, "share_of_its_oxygens_on_Si": 0.52, "share_of_its_oxygens_on_Hf": 0.52}, "Li": {"effective_coordination_number": 3.28, "oxygen_bond_angstrom": 2.0, "share_of_its_oxygens_on_Si": 0.46, "share_of_its_oxygens_on_Hf": 0.54}}, "Si_O_Si_bridges": 42, "oxygens_on_one_Si": 13, "O_O_bonds": 0}, "structure_from_the_learned_potentials": {"cell_angstrom": [10.5, 10.5, 29.0], "elements": "Si Si O O Si O Si O Si Si O O O O O O Si O O Si O O Si O O O O O Si O O O O Si O O Si Si O O Si O Si Si O O Si Si O O O O O O Si O O O O O O O Si O O Si O Si Si O O Si O O O O O O Hf O Hf O O O Hf O O O O O O O Hf O O Hf O O O Hf O Hf Hf Hf Hf O Hf O Hf Hf O Hf O O O O O Hf O O Hf Hf O O Hf Hf O O O O O O O O O Hf Hf O O O Hf O Hf Hf O Ce O Ce O Li Li O O Ce O Li O Ce Li O O O", "tags": "010100001110000111011110010011111110011000011100010101100011100111101110222111122111211111221222111121221221211221212112212121111211122211211112111111111111111111", "positions_angstrom": [[4.026, 0.804, 6.287], [8.336, 3.44, 14.856], [7.85, 9.579, 5.441], [7.28, 6.956, 10.35], [6.425, 9.243, 6.199], [7.815, 1.216, 8.655], [9.622, 6.257, 6.116], [5.628, 2.714, 8.934], [4.283, 8.038, 10.744], [2.993, 2.45, 10.824], [0.709, 5.868, 11.786], [0.784, 2.546, 5.596], [5.471, 4.987, 5.648], [0.204, 5.222, 5.416], [9.85, 6.064, 7.735], [4.896, 7.478, 9.33], [6.718, 1.757, 9.698], [4.172, 9.628, 10.728], [6.724, 6.075, 7.708], [6.241, 6.517, 9.222], [10.157, 4.538, 9.817], [3.525, 3.904, 10.345], [10.033, 4.72, 11.432], [9.876, 7.841, 5.769], [8.093, 5.905, 5.607], [5.14, 7.532, 12.053], [2.8, 4.302, 5.536], [1.184, 4.244, 7.609], [0.497, 1.91, 12.477], [8.054, 10.087, 15.843], [1.37, 6.441, 9.301], [2.274, 1.916, 9.493], [5.927, 3.872, 12.582], [4.716, 4.021, 9.232], [5.692, 5.116, 9.902], [3.598, 0.368, 7.821], [8.024, 10.09, 8.565], [1.316, 7.046, 10.806], [8.779, 2.328, 15.986], [4.524, 2.376, 6.131], [1.084, 0.961, 5.899], [5.212, 10.276, 5.815], [9.383, 9.387, 6.011], [0.016, 9.841, 10.505], [9.702, 7.664, 14.524], [8.96, 9.788, 9.96], [1.238, 4.073, 5.997], [2.177, 0.593, 8.609], [4.113, 4.438, 7.788], [3.544, 1.532, 17.281], [6.049, 7.687, 5.8], [2.817, 7.445, 11.155], [2.629, 0.649, 5.419], [0.285, 8.305, 11.127], [6.893, 2.598, 12.371], [6.734, 9.429, 7.801], [9.28, 9.691, 7.616], [1.032, 0.646, 7.487], [7.444, 2.647, 10.851], [2.05, 2.354, 12.118], [1.385, 10.001, 9.587], [10.432, 10.447, 5.318], [4.257, 4.004, 6.231], [8.051, 2.669, 13.48], [9.418, 7.418, 17.073], [5.045, 0.261, 11.623], [0.497, 1.711, 14.059], [0.467, 5.274, 8.629], [3.792, 2.709, 16.173], [0.099, 0.544, 11.632], [4.458, 10.184, 13.11], [6.55, 6.152, 6.114], [5.615, 9.747, 22.87], [8.08, 8.327, 21.528], [3.065, 9.87, 22.983], [1.293, 8.373, 17.101], [1.424, 9.995, 19.257], [0.326, 1.133, 20.98], [0.129, 4.929, 18.884], [0.088, 9.898, 23.026], [9.916, 1.324, 22.673], [3.404, 9.867, 15.49], [0.325, 8.27, 20.987], [4.614, 2.127, 14.886], [9.683, 4.661, 22.541], [0.863, 0.946, 17.072], [4.044, 9.754, 18.428], [6.49, 5.213, 17.908], [3.721, 2.889, 19.536], [8.624, 1.624, 18.509], [3.176, 6.528, 22.911], [8.104, 4.476, 21.357], [4.934, 1.332, 18.945], [0.68, 2.987, 22.82], [8.549, 6.353, 23.001], [6.836, 9.932, 21.3], [9.632, 4.394, 14.785], [6.99, 8.329, 17.58], [5.566, 4.984, 20.893], [0.588, 6.93, 15.833], [5.644, 1.271, 21.065], [5.159, 8.079, 18.487], [4.319, 8.21, 22.422], [2.009, 2.983, 21.294], [7.733, 10.337, 17.809], [2.832, 8.237, 21.008], [1.721, 9.933, 21.377], [6.289, 1.107, 12.672], [4.371, 1.024, 22.674], [0.038, 1.091, 18.903], [2.075, 7.232, 14.538], [9.742, 8.002, 22.578], [0.489, 6.413, 22.882], [5.645, 8.07, 20.674], [2.91, 4.775, 21.067], [4.473, 4.003, 16.896], [5.897, 1.714, 23.682], [4.785, 4.543, 19.032], [9.356, 9.749, 18.89], [8.767, 2.933, 23.382], [7.045, 6.302, 21.484], [7.49, 3.165, 17.575], [8.155, 0.843, 21.952], [1.365, 6.544, 19.286], [4.439, 4.911, 22.576], [8.05, 8.056, 15.603], [6.954, 3.875, 15.614], [2.466, 3.237, 15.423], [9.287, 6.503, 19.52], [3.596, 2.988, 22.745], [6.407, 10.204, 19.353], [4.698, 5.718, 14.194], [7.205, 6.38, 14.893], [5.668, 6.74, 22.858], [2.849, 1.119, 21.153], [1.803, 6.437, 21.313], [5.674, 5.586, 15.948], [4.76, 7.315, 16.482], [6.128, 4.266, 23.362], [9.029, 4.302, 17.917], [2.43, 10.102, 17.223], [6.23, 8.799, 14.598], [10.48, 8.048, 18.831], [6.957, 2.78, 22.443], [10.205, 3.233, 11.993], [0.457, 3.008, 15.935], [0.423, 4.702, 20.973], [5.958, 0.32, 14.856], [4.284, 1.671, 11.307], [9.945, 7.172, 12.759], [4.372, 3.848, 13.658], [6.247, 1.199, 17.191], [8.732, 5.418, 12.089], [6.64, 5.983, 12.336], [0.844, 5.222, 16.913], [8.163, 6.155, 18.068], [4.216, 6.432, 18.952], [3.984, 7.947, 14.328], [3.059, 0.783, 14.006], [0.836, 2.973, 19.134], [6.199, 2.922, 19.088], [6.194, 0.37, 10.353]]}, "structure_after_r2SCAN": {"cell_angstrom": [10.5, 10.5, 29.0], "elements": "Si Si O O Si O Si O Si Si O O O O O O Si O O Si O O Si O O O O O Si O O O O Si O O Si Si O O Si O Si Si O O Si Si O O O O O O Si O O O O O O O Si O O Si O Si Si O O Si O O O O O O Hf O Hf O O O Hf O O O O O O O Hf O O Hf O O O Hf O Hf Hf Hf Hf O Hf O Hf Hf O Hf O O O O O Hf O O Hf Hf O O Hf Hf O O O O O O O O O Hf Hf O O O Hf O Hf Hf O Ce O Ce O Li Li O O Ce O Li O Ce Li O O O", "tags": "010100001110000111011110010011111110011000011100010101100011100111101110222111122111211111221222111121221221211221212112212121111211122211211112111111111111111111", "positions_angstrom": [[4.026, 0.804, 6.287], [8.587, 3.454, 14.75], [7.85, 9.579, 5.441], [7.329, 6.91, 10.341], [6.425, 9.243, 6.199], [7.815, 1.216, 8.655], [9.622, 6.257, 6.116], [5.628, 2.714, 8.934], [4.322, 8.073, 10.715], [3.053, 2.415, 10.825], [0.811, 5.829, 11.762], [0.784, 2.546, 5.596], [5.471, 4.987, 5.648], [0.204, 5.222, 5.416], [9.85, 6.064, 7.735], [4.957, 7.514, 9.314], [6.732, 1.768, 9.683], [4.186, 9.663, 10.704], [6.724, 6.075, 7.708], [6.261, 6.508, 9.218], [10.171, 4.533, 9.813], [3.531, 3.893, 10.358], [10.127, 4.685, 11.428], [9.876, 7.841, 5.769], [8.093, 5.905, 5.607], [5.206, 7.581, 12.007], [2.8, 4.302, 5.536], [1.184, 4.244, 7.609], [0.577, 1.842, 12.465], [8.373, 10.109, 15.722], [1.403, 6.428, 9.272], [2.301, 1.905, 9.505], [6.06, 3.886, 12.56], [4.714, 4.022, 9.232], [5.675, 5.13, 9.902], [3.598, 0.368, 7.821], [8.024, 10.09, 8.565], [1.367, 7.032, 10.775], [9.005, 2.351, 15.892], [4.524, 2.376, 6.131], [1.084, 0.961, 5.899], [5.212, 10.276, 5.815], [9.383, 9.387, 6.011], [0.027, 9.808, 10.493], [9.954, 7.661, 14.432], [8.963, 9.775, 9.961], [1.238, 4.073, 5.997], [2.177, 0.593, 8.609], [4.113, 4.438, 7.788], [3.856, 1.56, 17.203], [6.049, 7.687, 5.8], [2.865, 7.458, 11.098], [2.629, 0.649, 5.419], [0.307, 8.261, 11.09], [7.015, 2.613, 12.333], [6.734, 9.429, 7.801], [9.28, 9.691, 7.616], [1.032, 0.646, 7.487], [7.505, 2.662, 10.797], [2.154, 2.208, 12.138], [1.394, 9.988, 9.577], [10.432, 10.447, 5.318], [4.257, 4.004, 6.231], [8.205, 2.653, 13.414], [9.73, 7.447, 16.991], [5.122, 0.266, 11.581], [0.566, 1.698, 14.051], [0.467, 5.274, 8.629], [4.068, 2.737, 16.096], [0.12, 0.489, 11.646], [4.614, 10.184, 13.066], [6.55, 6.152, 6.114], [6.109, 9.772, 22.72], [8.574, 8.353, 21.377], [3.559, 9.896, 22.833], [1.603, 8.405, 16.99], [1.801, 10.032, 19.132], [0.831, 1.232, 20.825], [0.457, 4.973, 18.746], [0.582, 9.923, 22.876], [10.41, 1.349, 22.523], [3.74, 9.918, 15.426], [0.815, 8.3, 20.849], [4.942, 2.193, 14.826], [10.178, 4.686, 22.39], [1.163, 0.925, 16.947], [4.393, 9.779, 18.332], [6.77, 5.276, 17.79], [4.03, 2.91, 19.428], [8.967, 1.675, 18.383], [3.67, 6.553, 22.761], [8.599, 4.501, 21.206], [5.28, 1.341, 18.841], [1.174, 3.012, 22.67], [9.043, 6.378, 22.851], [7.33, 9.957, 21.15], [9.892, 4.386, 14.662], [7.333, 8.358, 17.443], [6.043, 5.004, 20.737], [0.861, 6.968, 15.725], [6.138, 1.297, 20.914], [5.524, 8.121, 18.402], [4.814, 8.235, 22.271], [2.504, 3.008, 21.144], [8.091, 10.387, 17.687], [3.326, 8.262, 20.857], [2.215, 9.959, 21.227], [6.414, 1.127, 12.622], [4.866, 1.049, 22.524], [0.378, 1.121, 18.782], [2.336, 7.274, 14.429], [10.236, 8.028, 22.428], [0.983, 6.438, 22.732], [6.115, 8.085, 20.536], [3.404, 4.8, 20.916], [4.707, 4.064, 16.804], [6.391, 1.739, 23.532], [5.087, 4.597, 18.952], [9.691, 9.79, 18.816], [9.261, 2.958, 23.232], [7.54, 6.327, 21.333], [7.805, 3.237, 17.472], [8.649, 0.868, 21.802], [1.705, 6.574, 19.144], [4.933, 4.936, 22.425], [8.316, 8.085, 15.502], [7.235, 3.951, 15.519], [2.738, 3.174, 15.285], [9.603, 6.556, 19.478], [4.09, 3.013, 22.594], [6.769, 10.199, 19.22], [4.936, 5.744, 14.111], [7.414, 6.444, 14.735], [6.162, 6.765, 22.707], [3.344, 1.144, 21.002], [2.297, 6.463, 21.162], [5.93, 5.63, 15.862], [5.06, 7.371, 16.396], [6.622, 4.292, 23.212], [9.307, 4.403, 17.81], [2.746, 10.119, 17.148], [6.513, 8.858, 14.482], [10.823, 8.087, 18.729], [7.451, 2.806, 22.292], [10.352, 3.188, 11.936], [0.709, 3.013, 15.871], [0.92, 4.685, 20.808], [6.241, 0.369, 14.793], [4.394, 1.698, 11.275], [10.0, 7.064, 12.702], [4.487, 3.903, 13.626], [6.563, 1.2, 17.088], [8.835, 5.381, 12.103], [6.726, 5.996, 12.332], [1.133, 5.24, 16.764], [8.478, 6.211, 17.986], [4.543, 6.494, 18.886], [4.237, 8.022, 14.264], [3.311, 0.841, 13.949], [1.09, 3.021, 18.782], [6.488, 2.963, 18.944], [6.254, 0.35, 10.325]]}, "run_times": ["melt and quench of 2 cells with the learned potential PET-MAD, 64 runs (162 atoms): 2,129 to 5,358 s each on 4 vCPUs (AMD EPYC, Intel Xeon).", "r²SCAN relaxation, 128 runs (162 atoms): 332 to 5,263 s each on 16 vCPUs (AMD EPYC, Intel Xeon).", "HSE06 single point, 4 runs (162 atoms): 456 to 1,578 s each on 16 vCPUs (AMD EPYC, Intel Xeon)."]}